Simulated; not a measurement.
{"formula": "EuInN", "space_group": "P4/nmm", "property": "Bader charges", "method": {"name": "r²SCAN, with Bader's analysis of the density", "program": "our DFT code", "known_error": "In our tests on over 100 crystals, our DFT code's and VASP's mean charges of an element differed by 0.01 e in the median, and by about 0.3 e at most, in perchlorates, where our DFT code's match a calculation with all the electrons."}, "notes": ["A Bader charge is not an oxidation state: in a salt it's usually smaller, and in an alloy it also counts how the atoms share the space.", "Our own script averages the atoms' charges, and gives any maximum of the density on a bond between two like atoms of a non-metal or metalloid to those atoms.", "Electrons between the atoms, as in an electride, count as an atom's unless the density has a maximum there.", "The remaining notes are on the crystal's structure and ground state.", "r²SCAN puts Eu's filled 4f levels too high, which narrows the gap of a compound of divalent Eu or closes it, and its volume can be 5% too small. It also binds trivalent Eu too weakly, by about 0.6 eV for each Eu atom beyond its usual error, in our test against measurement.", "r²SCAN can choose the wrong magnetic order in a metal."], "values": {"mean_charges_e": {"Eu": 1.52, "In": 0.17, "N": -1.68}, "mean_basin_volumes_Å3": {"Eu": 18.3, "In": 23.0, "N": 16.4}}, "structure": {"origin_choice": 2, "cell": {"a": 3.798, "c": 7.992}, "sites": [["Eu", "2c", 0.25, 0.25, 0.1468], ["In", "2c", 0.25, 0.25, 0.5812], ["N", "2c", 0.25, 0.25, 0.849]], "relaxed_in": "r²SCAN", "starting_structure": "a calculated one, made by putting other elements into a structure from the Materials Project or the Crystallography Open Database and relaxing it with the learned potential PET-OMat"}, "ground_state": {"method": "r²SCAN", "program": "our DFT code", "energy_above_hull_meV_per_atom": 0, "magnetic_order": "ferromagnetic"}, "run_times": {"this_property": ["Our DFT code, r²SCAN single point with Bader charges (6 atoms, 784 k-points, spin-polarised): 90 s on 4 vCPUs (Intel Xeon)."]}}